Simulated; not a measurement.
{"formula": "RbTl5Cl6", "space_group": "C2/m", "property": "spin–orbit splittings at the band edges", "method": {"name": "r²SCAN with spin–orbit coupling", "program": "dft", "known_error": "In our tests on 11 semiconductors with no atom heavier than tellurium, r²SCAN's split-off energies were typically 5% under the measured ones (in Carrier and Wei, arXiv:cond-mat/0403409), while its gaps are usually too narrow, and its spin splittings have had only one test against measurement (Sakano et al., arXiv:1205.3005)."}, "notes": ["The bands, and so the gap, were made self-consistent with spin–orbit coupling, with no atom moved.", "The crystal has an inversion, which with time reversal keeps every level twofold, so no band's spins are split.", "Coordinates of k are in the reciprocal axes of the conventional cell.", "The remaining notes are on the crystal's structure and ground state.", "Without spin–orbit coupling, the gap in r²SCAN+rVV10 of a halide of Tl or Pb is typically about 10% too narrow.", "With spin–orbit coupling a gap in r²SCAN+rVV10 is usually too narrow, so it needn't be nearer the real one than the gap without."], "structure": {"cell": {"a": 7.828, "b": 13.554, "c": 7.829, "beta": 109.47}, "sites": [["Rb", "2a", 0, 0, 0], ["Tl", "2d", 0, 0.5, 0.5], ["Tl", "4g", 0, 0.3331, 0], ["Tl", "4h", 0, 0.1661, 0.5], ["Cl", "4i", 0.254, 0, 0.7512], ["Cl", "8j", 0.2476, 0.3318, 0.7479]], "relaxed_in": "r²SCAN+rVV10", "starting_structure": "a calculated one from the Alexandria database"}, "values": {"r²SCAN_gap_without_the_coupling_eV": 3.12, "r²SCAN_gap_with_the_coupling_eV": 2.86, "valence_top_at": "Γ", "conduction_bottom_at": "zone-boundary point k = (0, 1, 0)", "valence_spin_splitting_meV": 0, "valence_spin_splitting_coefficient_α_eV_Å": 0, "conduction_spin_splitting_meV": 0, "conduction_spin_splitting_coefficient_α_eV_Å": 0}, "ground_state": {"method": "r²SCAN+rVV10", "program": "dft", "energy_above_hull_meV_per_atom": 33, "magnetic_order": "none"}, "notes_on_the_results": {"notes": ["Without the coupling, neither edge is a threefold level that lies clear of the other bands, so no split-off energy is given."]}, "run_times": {"this_property": ["r²SCAN single point, 2 runs (12 atoms): 8 s (3×3×3 k-mesh) and 15 s (96 k-points) on 4 vCPUs (Intel Xeon).", "r²SCAN single point with band energies, 2 runs (12 atoms, 3×3×3 k-mesh): 10 s (bands at 44 k-points) and 12 s (bands at 80 k-points) on 16 vCPUs (Intel Xeon).", "r²SCAN single point with band energies (12 atoms, 3×3×3 k-mesh, bands at 15 k-points): 15 s on 4 vCPUs (Intel Xeon).", "r²SCAN+SOC single point with band energies (12 atoms, 3×3×3 k-mesh, with a search for the band edges over many further k-points): 16 s on 16 vCPUs (Intel Xeon).", "Together these used 13 vCPU-minutes."]}}